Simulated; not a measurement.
{"formula": "Ra2ZnBi2", "space_group": "Ibam", "property": "refractive index and optical absorption", "method": {"name": "r²SCAN+rVV10 by independent particles, moved to HSE06's gap, without excitons, local fields, phonons or spin–orbit coupling", "program": "dft", "known_error": "In our test on PbTe, whose gap spin–orbit coupling nearly closes, this method falsely made it a solar cell of 28% efficiency."}, "notes": ["If p, d or f levels of Bi form a band edge, spin–orbit coupling mixes them, which can brighten a weak or forbidden transition, though not one that parity forbids.", "The onsets share the error of HSE06's gap. In our tests on 56 compounds of Tl, Pb or Bi, HSE06 without spin–orbit coupling missed the measured gap by 0.5 eV on average, and was usually too wide.", "Coordinates of k are in the reciprocal axes of the conventional cell.", "The remaining notes are on the crystal's structure and ground state.", "Nearly all the compounds of Ra from which the hull is built are copies of like elements' compounds, so a missing competing phase is likelier than usual.", "The ground state's two gaps alone don't show whether spin–orbit coupling has inverted the bands.", "Without spin–orbit coupling, the gap in r²SCAN+rVV10 of a compound of Pb, Bi or Po can be far wider than the real one, as it is in PbTe and Bi₂Te₃.", "With spin–orbit coupling a gap in r²SCAN+rVV10 is usually too narrow, unless the bands are inverted, so it needn't be nearer the real one than the gap without."], "caution": "Some of these results are doubtful; see the notes after them.", "structure": {"cell": {"a": 7.483, "b": 14.729, "c": 7.229}, "sites": [["Ra", "8j", 0.2036, 0.3637, 0], ["Zn", "4a", 0, 0, 0.25], ["Bi", "8j", 0.2026, 0.1101, 0]], "relaxed_in": "r²SCAN+rVV10", "starting_structure": "a guess, made by putting other elements into another crystal's structure, with its cell estimated from like compounds, by learned potentials and a fit to DFT's volumes"}, "values": {"refractive_index_at_long_wavelengths": 3.6, "electronic_permittivity": 12.9, "refractive_index_at_589_nm": 3.94, "refractive_index_at_589_nm_by_polarisation": {"along a": 4.04, "along b": 3.94, "along c": 3.85}, "birefringence_at_long_wavelengths": 0.267, "birefringence_at_589_nm": 0.194, "abbe_number": null, "onset_of_direct_absorption_at_1_per_μm_eV": 0.86, "onset_above_band_gap_eV": 0.08, "onset_of_direct_absorption_at_10_per_μm_eV": 1.46, "direct_absorption_at_589_nm_per_μm": 35, "efficiency_of_an_ideal_solar_cell_0.5_μm_thick_by_direct_absorption_percent": 24.0}, "ground_state": {"method": "r²SCAN+rVV10", "program": "dft", "energy_above_hull_meV_per_atom": 0, "magnetic_order": "none"}, "notes_on_the_results": {"notes": ["Spin–orbit coupling takes much of HSE06's gap, so this spectrum, which lacks it, may be far from the real one.", "Every transition is moved up by 0.06 eV, which makes the least direct gap 0.78 eV, as in HSE06. That is also its band gap.", "The transition across r²SCAN+rVV10's least direct gap, at a point near k = (0, 1, 0.2), is weak: its Kane energy 2|p|²/m is 0.02 eV, as a mean over polarisations (0.00 along a, 0.05 along b and 0.00 along c). The first transition at that point whose mean Kane energy is 1 eV or more lies 0.82 eV higher.", "The polarisations' onsets lie close together: their spread, from where one reaches 1 per μm to where all do, is 0.05 eV.", "Up to 8 eV, the mean ε₂, smoothed by 0.1 eV, has a peak of 16 at 2.6 eV.", "Light of 589 nm lies above the direct gap, so the index there is the real part of a complex one, which we haven't tested and which can change fast with the wavelength. The mean index doesn't rise from 656 nm to 486, where it is 4.04 and 3.65, so it has no Abbe number.", "Sunlight (AM1.5G) offers 55.9 mA/cm² above the band gap of 0.78 eV, of which a film 500 nm thick on a mirror, with no reflection at its front, absorbs 52.5. With only the radiative loss of a perfect absorber with that gap, a film's efficiency would be 24.0%.", "Spin–orbit coupling, which is left out, narrows the least direct gap by 0.67 eV, and may move the onsets by as much. A solar cell's efficiency could be far from this one.", "Spin–orbit coupling may invert these bands, which would make this spectrum's edge false."]}, "run_times": {"this_property": ["HSE06 single point with band energies (10 atoms, 32 k-points, bands at 4 k-points): 50 s on 32 vCPUs (Intel Xeon).", "r²SCAN+rVV10 single point with independent-particle optics, 2 runs (10 atoms, 75 k-points): 1.8 min (1 k-point for the optics, 39 empty bands) and 30 min (87 empty bands, k·p interpolation between the k-points) on 4 vCPUs (Intel Xeon).", "Together these used 2.5 vCPU-hours."]}}